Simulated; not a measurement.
{"formula": "BaLaGaO4", "space_group": "P2_12_12_1", "property": "spin–orbit splittings at the band edges", "method": {"name": "r²SCAN with spin–orbit coupling", "program": "dft", "known_error": "In our tests on 11 semiconductors with no atom heavier than tellurium, r²SCAN's split-off energies were typically 5% under the measured ones (in Carrier and Wei, arXiv:cond-mat/0403409), while its gaps are usually too narrow, and its spin splittings have had only one test against measurement (Sakano et al., arXiv:1205.3005)."}, "notes": ["The bands, and so the gap, were made self-consistent with spin–orbit coupling, with no atom moved.", "Coordinates of k are in the reciprocal axes of the conventional cell.", "The remaining notes are on the crystal's structure and ground state.", "The gap in r²SCAN is typically 20 to 30% too narrow, by our tests."], "values": {"r²SCAN_gap_without_the_coupling_eV": 4.73, "r²SCAN_gap_with_the_coupling_eV": 4.71, "valence_top_at": "near k = (0.11, 0, 0)", "conduction_bottom_at": "Γ", "valence_spin_splitting_meV": 34, "valence_spin_splitting_coefficient_α_eV_Å": 0.17, "conduction_spin_splitting_meV": 0, "conduction_spin_splitting_coefficient_α_eV_Å": "under 0.05"}, "structure": {"cell": {"a": 5.913, "b": 7.264, "c": 10.011}, "sites": [["Ba", "4a", 0.0096, 0.0812, 0.4207], ["La", "4a", 0.0146, 0.2469, 0.7997], ["Ga", "4a", 0.0143, 0.5317, 0.4158], ["O", "4a", 0.0016, 0.4007, 0.5746], ["O", "4a", 0.1473, 0.7516, 0.4633], ["O", "4a", 0.2415, 0.4421, 0.3043], ["O", "4a", 0.2457, 0.9879, 0.1808]], "relaxed_in": "r²SCAN", "starting_structure": "a measured one from the Crystallography Open Database"}, "ground_state": {"method": "r²SCAN", "program": "dft", "energy_above_hull_meV_per_atom": 0, "magnetic_order": "none"}, "notes_on_the_results": {"notes": ["Without the coupling, neither edge is a threefold level that lies clear of the other bands, so no split-off energy is given.", "Spins at the valence edge: the band's two branches lie 34 meV apart. The edge lies 0.122 Å⁻¹ from Γ, where time reversal makes them meet, and 14 meV higher than the band there. Near Γ they part by 2αk, with a linear coefficient α of 0.17 eV Å along [1 0 0], 0.05 along [0 1 0], and next to nothing at right angles to both. The spins keep mostly to one axis, along [1 0 0]. Their component along it makes up 95% of their squared length, with each direction of k weighted by its splitting squared. But the spin–orbit field that splits the branches keeps less to one axis than the spins do, since they follow it more fully along some axes than along others. The field's share, which is the largest α² over the sum of α² along α's three principal axes, is 91%, and counts as the overall share.", "Spins at the conduction edge: the band's two branches lie within 1 meV of each other. Near Γ they have no splitting that is linear in k, or one with a coefficient under 0.05 eV Å."]}, "run_times": {"this_property": ["r²SCAN+SOC single point with band energies (28 atoms, 24 k-points, with a search for the band edges): 16 min on 16 vCPUs (AMD EPYC)."]}}